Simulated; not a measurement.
{"material": "amorphous Sn₇₉Ge₁₆Ga₅ oxide", "family": "amorphous oxide semiconductors", "design": {"base": "Sn", "second": "Ga", "second_percent": 5, "third": "Ge", "third_percent": 16, "fourth": null, "fourth_percent": 0}, "nominal_atomic_percent": {"Ga": 1.68, "Ge": 5.38, "O": 66.39, "Sn": 26.55}, "method": "The learned potential PET-MAD-S 1.6 cooled 6 melts of about 99 atoms (starting temperature 3200 to 3600 K) at 70 to 80 K/ps, with its pressure corrected to DFT's, to 45% of their starting temperature, and then to 300 K in a few ps. r²SCAN+rVV10 then relaxed each glass's atoms and volume at 0 K. Springs kept the hot anions from pairing. So fast a quench leaves more disorder than a real glass has, and the composition may really crystallise or unmix. VASP then calculated the cells in r²SCAN+rVV10 at one k-point, without spin. A cell counts as relaxed if no force is over 0.15 eV/Å. A learned potential proposes how the ions follow a strain or a field, and directions in which it slides are pinned. That can leave one cell's modulus a fifth too high. The moduli are Voigt's averages, an upper bound. Neighbours are counted within 1.32 times the cation's usual distance to its three nearest anions, and their means are over the cations. The mean bond length averages each kind of bond's median. The formation energy is from the elements' crystals and molecules, whose runs had their own cutoff and k-meshes, with no correction. The electrons' responses are plain r²SCAN's. ε∞ is from our DFT code, by perturbation theory on a 3×3×3 mesh, with the cells as VASP had relaxed them. The ions' part of κ is VASP's, with Born charges from a finite field at one k-point. The spectrum is VASP's, of independent electrons on a 3×3×3 mesh, with the empty bands raised by HSE06's shift. Tauc's line is fitted where α is 30,000 to 200,000 per cm, and no gap is given where it ends well below the cells' lowest transitions. The index is at 633 nm, from our DFT code's ε∞, with that spectrum's dispersion.", "check_against_measurements": {"summary": "Against measurements on dense films and bulk glasses of oxides and oxynitrides, this method's mean error, and its root-mean-square error in a change, were: density 1% low and 5% (45 cases); Young's modulus 18% low and 21% (29 cases); index 1% high and 3% (34 cases); dielectric constant κ 3% low and 37% (76 cases); Tauc gap 13% low and 23% (31 cases, and 1 with no value). Over amorphous materials of all sorts, they were 1% high and 2% for 50 bond lengths, and 1% high and 13% for 53 coordination numbers. No formation energy or thermal conductivity was compared. Those cases had ε∞ from VASP's finite field at one k-point, so the index and κ with our DFT code's ε∞ haven't been compared with measurements.", "properties": {"density": {"bar": "met", "least_change_taken_as_resolved": "12%"}, "Young's modulus": {"bar": "missed, with an error in a change of 21% (23% among films), against a bar of 11% and 64% for predicting no change", "least_change_taken_as_resolved": "26%"}, "refractive index": {"bar": "missed, with an error in a change of 4.1% among films, against a bar of 3.5% and 19% for predicting no change", "least_change_taken_as_resolved": "7%"}, "dielectric constant κ": {"bar": "missed, with an error in a change of 37% (45% among films), against a bar of 15% and 90% for predicting no change", "least_change_taken_as_resolved": "57%"}, "mean bond length": {"bar": "missed, with an error in a change of 2.7% among films, against a bar of 2% and 22% for predicting no change", "least_change_taken_as_resolved": "4%"}, "mean coordination number": {"bar": "missed, with an error in a change of 13% (15% among films), against a bar of 10% and 69% for predicting no change", "least_change_taken_as_resolved": "17%"}}}, "density_g_per_cm3": {"mean": 6.178, "standard_error": 0.042, "cells": 6}, "youngs_modulus_gpa": {"mean": 113.15, "standard_error": 6.757, "cells": 6}, "refractive_index": {"mean": 2.099, "standard_error": 0.005, "cells": 4}, "static_dielectric_constant": {"mean": 14.714, "standard_error": 0.579, "cells": 4}, "tauc_gap_ev": {"mean": 2.301, "standard_error": 0.026, "cells": 4}, "mean_coordination": {"mean": 5.615, "standard_error": 0.034, "cells": 6}, "mean_bond_length_angstrom": {"mean": 2.028, "standard_error": 0.003, "cells": 6}, "formation_energy_ev_per_atom": {"mean": -1.721, "standard_error": 0.004, "cells": 6}, "reuss_lower_bound_on_youngs_modulus_gpa": 102.062, "neighbours": {"Ga": {"O": {"number": 4.5, "median_distance_angstrom": 1.901}}, "Ge": {"O": {"number": 4.625, "median_distance_angstrom": 1.806}}, "O": {"Ga": {"number": 0.114, "median_distance_angstrom": 1.901}, "Ge": {"number": 0.375, "median_distance_angstrom": 1.806}, "Sn": {"number": 2.354, "median_distance_angstrom": 2.07}}, "Sn": {"O": {"number": 5.886, "median_distance_angstrom": 2.07}}}, "spectrum": {"note": "Near and below the gap it includes the defect states that so fast a quench leaves.", "photon_energy_ev": [1.3, 1.8, 2.3, 2.8, 3.3, 3.8, 4.3, 4.8, 5.3], "epsilon_2": [0.0, 0.0, 0.029, 0.168, 0.446, 0.694, 0.95, 1.198, 1.438]}, "notes_on_the_results": {"remarks": ["HSE06's highest filled and lowest empty levels at Γ, which may be a defect's, lie 2.20, 2.34, 2.05, 2.26 eV apart in the cells. It puts the six levels on each side of the gap 1.14 eV further apart, on average, than r²SCAN does.", "Tauc's line is fitted to the cells' mean r²SCAN spectrum of independent electrons, raised by that much, where α is 30,000 to 200,000 cm⁻¹. α first reaches 10,000 cm⁻¹ at 2.80 eV and 100,000 cm⁻¹ at 4.40 eV.", "The cells' own indices are 2.107, 2.093, 2.088, 2.106, and those cells' mean density is 6.234 g/cm³."]}, "run_times": ["r²SCAN response to a field in our DFT code, 4 runs (98 to 99 atoms): 27 to 29 s each on one H100."]}